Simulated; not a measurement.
{"material": "amorphous Sc₁O₁.₀₉N₀.₂₇ on Si", "family": "amorphous insulators on silicon, germanium and other cubic channels", "design": {"channel": "Si", "host": "Sc", "guest": null, "share": 0.4, "nitrogen": 0.2}, "what": "one periodic stack of amorphous Sc₁O₁.₀₉N₀.₂₇ and Si(001), with two interfaces", "formula": "Sc51N17O67Si88", "method": "A stack is periodic, with two abrupt interfaces on Si(001), and has no native oxide, interlayer, hydrogen or fixed charge. The insulator has just enough extra anions to take the electrons of the faces' cut bonds. The insulator was melted and quenched between the faces by the learned potential PET-MAD, with every mass set to 25 u, under restraints that keep the channel whole, its back bonds free of anions, the anions apart and the film unpolarised. Then r²SCAN relaxed it for up to about eight steps at one k-point, with the channel's inner planes held, and lined up the two sides by the potentials at their atoms. The insulator's edges are medians over 6 cells of the glass alone, which PET-MAD quenched and r²SCAN relaxed. They are from PBE0 with 1/ε∞ of exact exchange, in one snapshot of PET-MAD's zero-point and 300 K vibrations. The channel's edges are HSE06's at r²SCAN's lattice, with the valence edge raised as spin–orbit coupling raises r²SCAN's. The code is our DFT code, but for the channel's lattice and spin–orbit shift and the glass's ε∞, which are VASP's.", "check_against_measurements": {"summary": "This method failed its check, against internal photoemission from one group on 12 channels and photoemission from seven groups on silicon. Between channels, a change in the insulator's conduction edge over the channel's valence edge was 0.68 eV off (root mean square), where 0.5 was allowed and predicting no change gives 0.70. A change of insulator was 0.69 eV off for electrons, against 0.64, and 0.87 for holes, against 0.92. Without silica, both were about twice as far off as predicting no change. Against internal photoemission, the conduction edges of insulators other than silica lay 0.5 eV too low on silicon, on average, and 0.5 eV too high on germanium. Barriers for holes were 0.7 eV too high on average, and Al₂O₃'s and HfO₂'s on silicon 0.9 to 2.3 eV too high. Nine of the alloy channels weren't compared, SiGe among them. The channel's gap, which the barrier for electrons subtracts, is unchecked, as are the density, the permittivity and the bonds.", "properties": {}}, "caveats": ["The potential feels no long-range field, and it sets where the ions near the interface end up, and so the interface's dipole. Melting eight pairs again in r²SCAN moved their mean barriers by up to 0.7 eV, and the standard errors leave that out.", "A stack has a gap if r²SCAN gives it over 0.3 eV at its one k-point. The others are averaged in, and the mean is unsound if they are the majority.", "By our own rule, a cell is partly crystallised if its cations' strongest Bragg peak is over half a perfect crystal's. Glassy ones have 0.15 to 0.4 of it, and some lie between.", "The hybrid's gaps of these glasses can miss those of real films by about 2 eV either way. Silica's is 9.9 eV against a measured 8.9 (Afanas'ev and Stesmans, 2000)."], "against_photoemission": "This very pair wasn't compared. In the check's Sc₂O₃ on Si, the insulator's conduction edge over the channel's valence edge is 0.33 eV below one group's measured value, and the barrier for holes is 0.51 eV above what follows from that group's gap of the insulator. Nitrogen moves the valence edge, and this design may miss by another amount.", "this_stack": {"electron_barrier_ev": 0.416, "hole_barrier_ev": 2.727, "r2scan_gap_at_one_k_point_ev": 0.54}, "mean_of_all_stacks": {"electron_barrier_ev": 1.102, "hole_barrier_ev": 2.039, "percent_with_a_gap": 90.0}, "partly_crystallised": false, "strongest_bragg_peak_of_the_cations": 0.377, "mean_atom_of_the_channel_faces": {"bonds_to_insulator_anions": 2.0, "bonds_to_insulator_cations": 0.125, "bonds_along_the_face": 0.0, "share_with_under_four_bonds": 0.0}, "largest_force_left_ev_angstrom": 0.041, "quench_ps": 14.1, "structure_from_learned_potential": {"lattice_angstrom": [[10.88, 0.0, 0.0], [0.0, 10.88, 0.0], [0.0, 0.0, 31.493]], "sites_fractional": [["Si", 0.0212, 0.015, 0.4365], ["Si", 0.2263, 0.2255, 0.429], ["Si", 0.9842, 0.4874, 0.4345], ["Si", 0.2763, 0.7773, 0.4313], ["Si", 0.4899, 0.9772, 0.4305], ["Si", 0.7865, 0.2744, 0.4325], ["Si", 0.5268, 0.5108, 0.4306], ["Si", 0.729, 0.7199, 0.437], ["Si", 0.12, 0.3746, 0.388], ["Si", 0.3777, 0.1208, 0.3892], ["Si", 0.127, 0.8781, 0.3899], ["Si", 0.3767, 0.6212, 0.3908], ["Si", 0.6351, 0.3714, 0.3884], ["Si", 0.8784, 0.1193, 0.3911], ["Si", 0.6304, 0.8651, 0.3898], ["Si", 0.8744, 0.625, 0.3908], ["Si", 0.9975, 0.2471, 0.3456], ["Si", 0.2501, 0.0007, 0.3452], ["Si", 0.0007, 0.7496, 0.3474], ["Si", 0.2492, 0.4997, 0.3466], ["Si", 0.5021, 0.2496, 0.3465], ["Si", 0.7499, 0.9981, 0.3472], ["Si", 0.4994, 0.7479, 0.346], ["Si", 0.7531, 0.502, 0.3453], ["Si", 0.125, 0.125, 0.3023], ["Si", 0.375, 0.375, 0.3023], ["Si", 0.125, 0.625, 0.3023], ["Si", 0.375, 0.875, 0.3023], ["Si", 0.625, 0.125, 0.3023], ["Si", 0.875, 0.375, 0.3023], ["Si", 0.625, 0.625, 0.3023], ["Si", 0.875, 0.875, 0.3023], ["Si", 0.0, 0.0, 0.2591], ["Si", 0.25, 0.25, 0.2591], ["Si", 0.0, 0.5, 0.2591], ["Si", 0.25, 0.75, 0.2591], ["Si", 0.5, 0.0, 0.2591], ["Si", 0.75, 0.25, 0.2591], ["Si", 0.5, 0.5, 0.2591], ["Si", 0.75, 0.75, 0.2591], ["Si", 0.125, 0.375, 0.2159], ["Si", 0.375, 0.125, 0.2159], ["Si", 0.125, 0.875, 0.2159], ["Si", 0.375, 0.625, 0.2159], ["Si", 0.625, 0.375, 0.2159], ["Si", 0.875, 0.125, 0.2159], ["Si", 0.625, 0.875, 0.2159], ["Si", 0.875, 0.625, 0.2159], ["Si", 0.0, 0.25, 0.1727], ["Si", 0.25, 0.0, 0.1727], ["Si", 0.0, 0.75, 0.1727], ["Si", 0.25, 0.5, 0.1727], ["Si", 0.5, 0.25, 0.1727], ["Si", 0.75, 0.0, 0.1727], ["Si", 0.5, 0.75, 0.1727], ["Si", 0.75, 0.5, 0.1727], ["Si", 0.125, 0.125, 0.1295], ["Si", 0.375, 0.375, 0.1295], ["Si", 0.125, 0.625, 0.1295], ["Si", 0.375, 0.875, 0.1295], ["Si", 0.625, 0.125, 0.1295], ["Si", 0.875, 0.375, 0.1295], ["Si", 0.625, 0.625, 0.1295], ["Si", 0.875, 0.875, 0.1295], ["Si", 0.9944, 0.0029, 0.0857], ["Si", 0.2498, 0.253, 0.0839], ["Si", 0.0027, 0.4959, 0.0859], ["Si", 0.2506, 0.7506, 0.0857], ["Si", 0.4978, 0.0025, 0.0865], ["Si", 0.749, 0.2526, 0.0857], ["Si", 0.4984, 0.4977, 0.0835], ["Si", 0.7502, 0.7531, 0.0872], ["Si", 0.1198, 0.3725, 0.0383], ["Si", 0.3816, 0.1295, 0.0413], ["Si", 0.1232, 0.8783, 0.0439], ["Si", 0.3765, 0.6318, 0.0398], ["Si", 0.6207, 0.3638, 0.0395], ["Si", 0.8743, 0.1334, 0.0415], ["Si", 0.6297, 0.8837, 0.045], ["Si", 0.8731, 0.6226, 0.0459], ["Si", 0.0092, 0.2303, 0.992], ["Si", 0.228, 0.0273, 0.0032], ["Si", 0.0168, 0.7284, 0.0044], ["Si", 0.2321, 0.52, 0.9976], ["Si", 0.5223, 0.2181, 0.9896], ["Si", 0.7296, 0.0278, 0.9996], ["Si", 0.5262, 0.7477, 0.0002], ["Si", 0.7245, 0.5228, 0.0042], ["Sc", 0.8244, 0.9725, 0.813], ["Sc", 0.2436, 0.9721, 0.6954], ["N", 0.6058, 0.9631, 0.633], ["Sc", 0.8722, 0.8706, 0.5232], ["O", 0.3192, 0.6248, 0.7274], ["O", 0.7253, 0.2269, 0.478], ["Sc", 0.637, 0.1145, 0.5181], ["Sc", 0.9764, 0.2957, 0.6853], ["O", 0.1897, 0.8583, 0.6474], ["O", 0.2292, 0.2639, 0.8911], ["O", 0.8209, 0.6095, 0.765], ["O", 0.1634, 0.9269, 0.7524], ["O", 0.7886, 0.7759, 0.4796], ["Sc", 0.8013, 0.5297, 0.6097], ["Sc", 0.1106, 0.3766, 0.8463], ["O", 0.002, 0.0003, 0.8158], ["Sc", 0.5969, 0.3545, 0.5855], ["Sc", 0.1136, 0.6373, 0.9175], ["N", 0.6155, 0.101, 0.9698], ["O", 0.9803, 0.7528, 0.9546], ["O", 0.2549, 0.5, 0.9464], ["Sc", 0.5883, 0.4559, 0.8444], ["Sc", 0.7386, 0.0939, 0.6108], ["O", 0.7763, 0.4842, 0.9561], ["N", 0.7486, 0.5362, 0.8683], ["O", 0.9786, 0.438, 0.8025], ["N", 0.4693, 0.4715, 0.5601], ["O", 0.903, 0.2692, 0.8578], ["O", 0.2184, 0.4162, 0.5507], ["O", 0.0764, 0.6602, 0.7076], ["O", 0.4865, 0.2139, 0.5486], ["N", 0.9407, 0.2605, 0.9441], ["O", 0.1148, 0.261, 0.6395], ["N", 0.2842, 0.002, 0.8633], ["Sc", 0.8954, 0.1325, 0.9001], ["O", 0.8236, 0.3851, 0.7225], ["Sc", 0.2047, 0.5392, 0.6855], ["O", 0.3451, 0.4225, 0.6599], ["O", 0.526, 0.6051, 0.8102], ["O", 0.4532, 0.2965, 0.9527], ["Sc", 0.386, 0.3505, 0.5206], ["O", 0.2273, 0.7557, 0.4798], ["Sc", 0.5832, 0.5674, 0.5173], ["O", 0.7333, 0.233, 0.5628], ["Sc", 0.2711, 0.2459, 0.6718], ["O", 0.7977, 0.7853, 0.8188], ["O", 0.4763, 0.4473, 0.4751], ["Sc", 0.5809, 0.2159, 0.7734], ["Sc", 0.5176, 0.0108, 0.6868], ["O", 0.5446, 0.0338, 0.4732], ["O", 0.6245, 0.1402, 0.7174], ["O", 0.8301, 0.1704, 0.6659], ["O", 0.9508, 0.1883, 0.7468], ["N", 0.6285, 0.6102, 0.4525], ["Sc", 0.9863, 0.5376, 0.7458], ["O", 0.0957, 0.4141, 0.7122], ["O", 0.4071, 0.8821, 0.7142], ["Sc", 0.0777, 0.388, 0.598], ["Sc", 0.6357, 0.9442, 0.922], ["Sc", 0.9157, 0.6219, 0.8336], ["O", 0.4627, 0.3172, 0.8538], ["O", 0.9777, 0.9622, 0.4817], ["Sc", 0.8594, 0.2953, 0.7943], ["N", 0.654, 0.4659, 0.64], ["N", 0.9722, 0.7397, 0.5619], ["Sc", 0.1037, 0.1035, 0.7695], ["Sc", 0.3245, 0.5518, 0.5908], ["O", 0.1228, 0.1251, 0.4456], ["Sc", 0.6796, 0.3052, 0.6772], ["Sc", 0.7346, 0.7686, 0.7545], ["Sc", 0.1059, 0.6758, 0.5187], ["O", 0.3271, 0.7722, 0.8019], ["O", 0.0153, 0.508, 0.8868], ["Sc", 0.0962, 0.7331, 0.6103], ["O", 0.1466, 0.554, 0.6231], ["Sc", 0.8696, 0.4121, 0.9065], ["O", 0.558, 0.3822, 0.7197], ["Sc", 0.6853, 0.4909, 0.7477], ["Sc", 0.3667, 0.3927, 0.9082], ["Sc", 0.4222, 0.9338, 0.8166], ["Sc", 0.3596, 0.8746, 0.9118], ["Sc", 0.6536, 0.6031, 0.9241], ["O", 0.1762, 0.2345, 0.8079], ["N", 0.7342, 0.9789, 0.5533], ["O", 0.8218, 0.9216, 0.7447], ["N", 0.425, 0.9331, 0.5689], ["Sc", 0.3565, 0.6313, 0.8478], ["N", 0.6212, 0.6304, 0.9882], ["O", 0.5928, 0.2136, 0.6297], ["O", 0.5802, 0.839, 0.7866], ["N", 0.0641, 0.5376, 0.4781], ["Sc", 0.4583, 0.0939, 0.6007], ["O", 0.3886, 0.8727, 0.4487], ["Sc", 0.1782, 0.1043, 0.9202], ["O", 0.4469, 0.1076, 0.7956], ["O", 0.2802, 0.9764, 0.9561], ["Sc", 0.1173, 0.8979, 0.851], ["O", 0.7143, 0.773, 0.9054], ["O", 0.2539, 0.4905, 0.854], ["O", 0.9861, 0.3284, 0.5463], ["O", 0.6028, 0.6495, 0.721], ["O", 0.0046, 0.7551, 0.873], ["O", 0.058, 0.6644, 0.7923], ["O", 0.5321, 0.7325, 0.5344], ["O", 0.4183, 0.6596, 0.6358], ["Sc", 0.823, 0.3421, 0.5205], ["O", 0.1245, 0.6282, 0.9886], ["Sc", 0.3511, 0.8258, 0.6184], ["Sc", 0.6357, 0.7427, 0.8435], ["O", 0.4882, 0.5547, 0.8928], ["Sc", 0.6036, 0.8641, 0.5765], ["N", 0.8952, 0.3698, 0.456], ["O", 0.6796, 0.3658, 0.7964], ["O", 0.5123, 0.8743, 0.8702], ["O", 0.746, 0.1319, 0.789], ["N", 0.2525, 0.7235, 0.5683], ["Sc", 0.3291, 0.19, 0.8396], ["Sc", 0.4544, 0.7259, 0.7513], ["Sc", 0.175, 0.7428, 0.7547], ["O", 0.7315, 0.4826, 0.5514], ["Sc", 0.1046, 0.3696, 0.5001], ["O", 0.0301, 0.9974, 0.9011], ["O", 0.4982, 0.8245, 0.9547], ["O", 0.7982, 0.9533, 0.9594], ["N", 0.3636, 0.0837, 0.6568], ["N", 0.1294, 0.133, 0.983], ["Sc", 0.4991, 0.5303, 0.6737], ["O", 0.1835, 0.144, 0.7139], ["O", 0.9216, 0.4199, 0.6334], ["Sc", 0.3718, 0.815, 0.5223], ["Sc", 0.8045, 0.0899, 0.725], ["Sc", 0.8893, 0.8514, 0.9124], ["O", 0.774, 0.9987, 0.8767], ["O", 0.2618, 0.2885, 0.4748], ["O", 0.2527, 0.7399, 0.8912]]}, "structure_after_r2scan": {"lattice_angstrom": [[10.88, 0.0, 0.0], [0.0, 10.88, 0.0], [0.0, 0.0, 31.493]], "sites_fractional": [["Si", 0.0218, 0.0137, 0.4354], ["Si", 0.2244, 0.225, 0.4285], ["Si", 0.981, 0.4876, 0.4342], ["Si", 0.276, 0.7754, 0.4299], ["Si", 0.4868, 0.9781, 0.4302], ["Si", 0.7841, 0.2742, 0.4317], ["Si", 0.5267, 0.5113, 0.43], ["Si", 0.7264, 0.7223, 0.4365], ["Si", 0.1187, 0.3753, 0.3885], ["Si", 0.3767, 0.1226, 0.3892], ["Si", 0.127, 0.877, 0.3894], ["Si", 0.3763, 0.6197, 0.3904], ["Si", 0.6341, 0.3716, 0.3882], ["Si", 0.877, 0.1184, 0.3914], ["Si", 0.6284, 0.8672, 0.3902], ["Si", 0.8729, 0.6272, 0.3912], ["Si", 0.997, 0.2466, 0.3456], ["Si", 0.2504, 0.0008, 0.3449], ["Si", 0.9999, 0.7492, 0.3469], ["Si", 0.2486, 0.4988, 0.3462], ["Si", 0.502, 0.2498, 0.3461], ["Si", 0.7493, 0.9978, 0.3469], ["Si", 0.4992, 0.7481, 0.3459], ["Si", 0.753, 0.5023, 0.3453], ["Si", 0.125, 0.125, 0.3023], ["Si", 0.375, 0.375, 0.3023], ["Si", 0.125, 0.625, 0.3023], ["Si", 0.375, 0.875, 0.3023], ["Si", 0.625, 0.125, 0.3023], ["Si", 0.875, 0.375, 0.3023], ["Si", 0.625, 0.625, 0.3023], ["Si", 0.875, 0.875, 0.3023], ["Si", 0.0, 0.0, 0.2591], ["Si", 0.25, 0.25, 0.2591], ["Si", 0.0, 0.5, 0.2591], ["Si", 0.25, 0.75, 0.2591], ["Si", 0.5, 0.0, 0.2591], ["Si", 0.75, 0.25, 0.2591], ["Si", 0.5, 0.5, 0.2591], ["Si", 0.75, 0.75, 0.2591], ["Si", 0.125, 0.375, 0.2159], ["Si", 0.375, 0.125, 0.2159], ["Si", 0.125, 0.875, 0.2159], ["Si", 0.375, 0.625, 0.2159], ["Si", 0.625, 0.375, 0.2159], ["Si", 0.875, 0.125, 0.2159], ["Si", 0.625, 0.875, 0.2159], ["Si", 0.875, 0.625, 0.2159], ["Si", 0.0, 0.25, 0.1727], ["Si", 0.25, 0.0, 0.1727], ["Si", 0.0, 0.75, 0.1727], ["Si", 0.25, 0.5, 0.1727], ["Si", 0.5, 0.25, 0.1727], ["Si", 0.75, 0.0, 0.1727], ["Si", 0.5, 0.75, 0.1727], ["Si", 0.75, 0.5, 0.1727], ["Si", 0.125, 0.125, 0.1295], ["Si", 0.375, 0.375, 0.1295], ["Si", 0.125, 0.625, 0.1295], ["Si", 0.375, 0.875, 0.1295], ["Si", 0.625, 0.125, 0.1295], ["Si", 0.875, 0.375, 0.1295], ["Si", 0.625, 0.625, 0.1295], ["Si", 0.875, 0.875, 0.1295], ["Si", 0.9946, 0.0028, 0.0859], ["Si", 0.2509, 0.2523, 0.084], ["Si", 0.0023, 0.4978, 0.0865], ["Si", 0.2492, 0.7505, 0.0858], ["Si", 0.4992, 0.0019, 0.0864], ["Si", 0.7471, 0.2534, 0.0863], ["Si", 0.4974, 0.4983, 0.0839], ["Si", 0.7501, 0.7532, 0.0872], ["Si", 0.1214, 0.3767, 0.0395], ["Si", 0.3826, 0.1274, 0.0409], ["Si", 0.122, 0.8781, 0.0436], ["Si", 0.3755, 0.6318, 0.04], ["Si", 0.6188, 0.3643, 0.04], ["Si", 0.8728, 0.1344, 0.0424], ["Si", 0.6299, 0.8827, 0.0441], ["Si", 0.8717, 0.6218, 0.0459], ["Si", 0.0094, 0.2363, 0.9954], ["Si", 0.2269, 0.0277, 0.0038], ["Si", 0.014, 0.7284, 0.0052], ["Si", 0.2307, 0.5226, 0.9981], ["Si", 0.5217, 0.2203, 0.9903], ["Si", 0.7293, 0.0296, 0.0001], ["Si", 0.5234, 0.7465, 0.0005], ["Si", 0.7225, 0.5217, 0.0049], ["Sc", 0.8124, 0.9717, 0.8145], ["Sc", 0.2374, 0.9696, 0.6964], ["N", 0.5972, 0.9665, 0.6324], ["Sc", 0.8675, 0.8757, 0.5221], ["O", 0.3127, 0.6267, 0.7271], ["O", 0.7215, 0.2277, 0.4774], ["Sc", 0.6315, 0.1177, 0.5172], ["Sc", 0.9693, 0.2945, 0.6836], ["O", 0.186, 0.8553, 0.6483], ["O", 0.2221, 0.2691, 0.8912], ["O", 0.8201, 0.6051, 0.7663], ["O", 0.1565, 0.9229, 0.7537], ["O", 0.7839, 0.7786, 0.4799], ["Sc", 0.7955, 0.5293, 0.6093], ["Sc", 0.1183, 0.3839, 0.8458], ["O", 0.9902, 0.0044, 0.8159], ["Sc", 0.5927, 0.3553, 0.5843], ["Sc", 0.1075, 0.6384, 0.9186], ["N", 0.6201, 0.1073, 0.9694], ["O", 0.9735, 0.7513, 0.9551], ["O", 0.2517, 0.4995, 0.9467], ["Sc", 0.5842, 0.455, 0.8445], ["Sc", 0.7338, 0.0972, 0.61], ["O", 0.7726, 0.4771, 0.9567], ["N", 0.7456, 0.5368, 0.868], ["O", 0.9673, 0.4231, 0.8058], ["N", 0.4652, 0.4739, 0.5597], ["O", 0.85, 0.256, 0.8658], ["O", 0.2154, 0.4166, 0.5502], ["O", 0.0666, 0.6532, 0.7101], ["O", 0.4828, 0.2152, 0.5486], ["N", 0.9543, 0.2562, 0.9441], ["O", 0.1101, 0.2616, 0.6381], ["N", 0.2741, 0.0009, 0.8614], ["Sc", 0.861, 0.1232, 0.9114], ["O", 0.8198, 0.3912, 0.7173], ["Sc", 0.1974, 0.5398, 0.6851], ["O", 0.3375, 0.422, 0.6605], ["O", 0.523, 0.6076, 0.8123], ["O", 0.4526, 0.2967, 0.9526], ["Sc", 0.3831, 0.3523, 0.5196], ["O", 0.2278, 0.7499, 0.4787], ["Sc", 0.5799, 0.5704, 0.5166], ["O", 0.7308, 0.2349, 0.5627], ["Sc", 0.2598, 0.2472, 0.6732], ["O", 0.794, 0.7813, 0.8196], ["O", 0.4764, 0.4476, 0.4748], ["Sc", 0.571, 0.2156, 0.7736], ["Sc", 0.5124, 0.0128, 0.6872], ["O", 0.5378, 0.0304, 0.4744], ["O", 0.6181, 0.1431, 0.7174], ["O", 0.8254, 0.1675, 0.666], ["O", 0.939, 0.1895, 0.7493], ["N", 0.6254, 0.6128, 0.4522], ["Sc", 0.9832, 0.5242, 0.7478], ["O", 0.0948, 0.4071, 0.712], ["O", 0.4042, 0.8847, 0.7163], ["Sc", 0.0725, 0.3889, 0.5964], ["Sc", 0.6253, 0.9367, 0.9236], ["Sc", 0.9095, 0.6167, 0.8344], ["O", 0.4587, 0.315, 0.8539], ["O", 0.98, 0.958, 0.4809], ["Sc", 0.845, 0.2837, 0.8027], ["N", 0.6468, 0.4673, 0.6396], ["N", 0.9661, 0.7451, 0.5616], ["Sc", 0.0948, 0.1038, 0.77], ["Sc", 0.319, 0.5523, 0.5897], ["O", 0.1216, 0.1248, 0.4458], ["Sc", 0.6739, 0.3062, 0.6766], ["Sc", 0.7306, 0.7646, 0.756], ["Sc", 0.0986, 0.6803, 0.5164], ["O", 0.3234, 0.7687, 0.8019], ["O", 0.0135, 0.5045, 0.8871], ["Sc", 0.0903, 0.735, 0.6092], ["O", 0.1392, 0.5557, 0.6227], ["Sc", 0.8681, 0.4055, 0.9076], ["O", 0.553, 0.3832, 0.7192], ["Sc", 0.6858, 0.4881, 0.7462], ["Sc", 0.3655, 0.3926, 0.9089], ["Sc", 0.4133, 0.9322, 0.8164], ["Sc", 0.3479, 0.8803, 0.9125], ["Sc", 0.6512, 0.5968, 0.9248], ["O", 0.1718, 0.2349, 0.808], ["N", 0.7284, 0.9826, 0.5535], ["O", 0.8106, 0.9207, 0.7451], ["N", 0.4186, 0.9361, 0.5687], ["Sc", 0.3562, 0.6367, 0.8501], ["N", 0.6206, 0.6305, 0.988], ["O", 0.5882, 0.2143, 0.6289], ["O", 0.5767, 0.8384, 0.7879], ["N", 0.0577, 0.5383, 0.4788], ["Sc", 0.4499, 0.0961, 0.601], ["O", 0.3856, 0.8726, 0.4478], ["Sc", 0.1488, 0.1221, 0.9241], ["O", 0.4374, 0.1067, 0.7953], ["O", 0.2657, 0.9856, 0.9542], ["Sc", 0.103, 0.9095, 0.8537], ["O", 0.706, 0.7698, 0.9074], ["O", 0.2587, 0.4925, 0.8528], ["O", 0.9834, 0.3277, 0.5448], ["O", 0.5995, 0.6483, 0.7219], ["O", 0.9991, 0.7553, 0.873], ["O", 0.0601, 0.6427, 0.7944], ["O", 0.5263, 0.7346, 0.5352], ["O", 0.4108, 0.6585, 0.6357], ["Sc", 0.8202, 0.344, 0.5195], ["O", 0.1229, 0.6303, 0.9884], ["Sc", 0.3444, 0.8235, 0.6173], ["Sc", 0.6307, 0.7432, 0.8448], ["O", 0.4864, 0.5516, 0.8937], ["Sc", 0.5982, 0.8667, 0.5759], ["N", 0.8905, 0.3711, 0.4551], ["O", 0.6742, 0.365, 0.7955], ["O", 0.5019, 0.8722, 0.8711], ["O", 0.7321, 0.1279, 0.7899], ["N", 0.2462, 0.7265, 0.5677], ["Sc", 0.3218, 0.1868, 0.841], ["Sc", 0.4493, 0.7267, 0.7514], ["Sc", 0.1679, 0.7363, 0.7566], ["O", 0.727, 0.4837, 0.5513], ["Sc", 0.1023, 0.3691, 0.4984], ["O", 0.0111, 0.0017, 0.9026], ["O", 0.4884, 0.8255, 0.9556], ["O", 0.7989, 0.964, 0.9574], ["N", 0.3576, 0.0867, 0.6584], ["N", 0.1283, 0.1378, 0.9877], ["Sc", 0.4924, 0.5291, 0.6737], ["O", 0.1676, 0.1394, 0.713], ["O", 0.9151, 0.4167, 0.6319], ["Sc", 0.369, 0.8196, 0.5208], ["Sc", 0.7976, 0.0902, 0.726], ["Sc", 0.8811, 0.8466, 0.9126], ["O", 0.758, 0.9887, 0.8764], ["O", 0.2612, 0.2878, 0.4745], ["O", 0.2484, 0.7389, 0.8934]]}, "definitions": "The barrier for holes is the channel's valence edge less the insulator's, and that for electrons is the insulator's conduction edge less the channel's. By our own rule, the glass's valence edge passes over one filled level for every 20 anions, which in oxides usually puts it 0.2 to 0.7 eV under the highest, and with nitrogen can put it further. Its conduction edge passes over up to as many empty levels that are spread over fewer than ten atoms.", "run_times": ["r²SCAN and HSE06 on the channel's crystal in our DFT code (8 atoms): 26 s on 16 vCPUs (Intel Xeon).", "melt, quench and vibrations of the glass with PET-MAD, 6 runs (111 atoms): 2,150 to 3,052 s each on 4 vCPUs (AMD EPYC).", "r²SCAN relaxation of the glass in our DFT code, 6 runs (111 atoms): 110 to 564 s each on 16 vCPUs (AMD EPYC).", "levels of the glass in our DFT code, once with HSE06 and twice with dielectric-dependent PBE0, 6 runs (111 atoms): 247 to 531 s each on 16 vCPUs (AMD EPYC).", "melt and quench of the insulator on the channel with PET-MAD, 10 runs (223 atoms): 860 to 1,431 s each on 16 vCPUs (AMD EPYC, Intel Xeon).", "r²SCAN relaxation of the stack in our DFT code, 10 runs (223 atoms): 132 to 344 s each on 16 vCPUs (Intel Xeon)."]}